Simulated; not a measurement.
{"formula": "TlErP2Se6", "space_group": "P2_1", "property": "electric field gradients and quadrupole couplings", "method": {"name": "r²SCAN+rVV10", "program": "our DFT code", "known_error": "In our tests on 74 crystals, 83 quadrupole couplings of various elements lay typically 10% from the measured ones, and within 25% four times in five, though small ones can be far off."}, "notes": ["The gradients are for atoms at rest. Vzz is the tensor's principal value of largest size. A site's number counts its element's sites in the structure's order.", "Spin–orbit coupling is left out, which can move the gradients at and beside Tl. In our tests it moved some heavy elements' by next to nothing, and Bi's in Bi₂Se₃ by over half.", "We haven't compared a gradient at Tl with measurement, so the known error doesn't cover it.", "The remaining notes are on the crystal's structure and ground state.", "Er is calculated as trivalent, with its 4f electrons held in the core, so their moment and levels are left out. Its PAW file is pslibrary's, regenerated with an added f projector that was set by agreement with VASP.", "The gap in r²SCAN+rVV10 is typically 20 to 30% too narrow, by our tests.", "The ground state's values with spin–orbit coupling are our DFT code's without it, plus the changes that VASP finds in r²SCAN, since our DFT code can't add it with our PAW files that hold 4f electrons in the core."], "caution": "Some of these results are doubtful; see the notes after them.", "structure": {"cell": {"a": 6.729, "b": 7.481, "c": 10.188, "beta": 90.87}, "sites": [["Tl", "2a", 0.1787, 0, 0.491], ["Er", "2a", 0.2853, 0.776, 0.9981], ["P", "2a", 0.186, 0.2858, 0.8233], ["P", "2a", 0.3142, 0.5068, 0.7028], ["Se", "2a", 0.094, 0.6905, 0.2587], ["Se", "2a", 0.1011, 0.7204, 0.7315], ["Se", "2a", 0.1248, 0.4136, 0.0157], ["Se", "2a", 0.354, 0.4113, 0.5077], ["Se", "2a", 0.4261, 0.084, 0.8309], ["Se", "2a", 0.4262, 0.0868, 0.171]], "relaxed_in": "r²SCAN+rVV10", "starting_structure": "a calculated one from the Materials Project"}, "values": {"sites": {"Tl": {"Vzz_1e21_V_per_m2": 4.87, "asymmetry": 0.2}, "Er": {"Vzz_1e21_V_per_m2": null}, "P1": {"Vzz_1e21_V_per_m2": -1.54, "asymmetry": 0.92, "Vzz_axis": "at 45° to its shortest bond (to Se)"}, "P2": {"Vzz_1e21_V_per_m2": 1.53, "asymmetry": 0.9, "Vzz_axis": "at 81° to its shortest bond (to Se)"}, "Se1": {"Vzz_1e21_V_per_m2": 44.3, "asymmetry": 0.24}, "Se2": {"Vzz_1e21_V_per_m2": 43.1, "asymmetry": 0.19}, "Se3": {"Vzz_1e21_V_per_m2": 43.5, "asymmetry": 0.26}, "Se4": {"Vzz_1e21_V_per_m2": 44.8, "asymmetry": 0.22}, "Se5": {"Vzz_1e21_V_per_m2": 42.6, "asymmetry": 0.17}, "Se6": {"Vzz_1e21_V_per_m2": 41.9, "asymmetry": 0.03}}}, "ground_state": {"method": "r²SCAN+rVV10", "program": "our DFT code", "energy_above_hull_meV_per_atom": 0, "magnetic_order_without_4f_moments": "none"}, "notes_on_the_results": {"notes": ["In 10²¹ V/m², Vzz comes out as +5.12 (asymmetry 0.87) at Er. That isn't given as a value, since the 4f electrons are frozen as a round shell, which leaves out their own gradient.", "By Löwdin's projections, P1's p orbital along the axis of Vzz holds 1.04 electrons, and the two across it 0.99 each on average; P2's p orbital along the axis of Vzz holds 1.01 electrons, and the two across it 1.01 each on average. These counts move charge from anions to cations, so they compare only between sites with like neighbours, and to about 0.03 electron. In our tests an imbalance of under 0.2 electron followed the gradient poorly.", "Where the asymmetry is near 1, Vzz's sign and axis say little."]}, "run_times": {"this_property": ["Our DFT code, r²SCAN+rVV10 single point with electric field gradients (20 atoms, 72 k-points): 34 s on 16 vCPUs (AMD EPYC).", "Our DFT code, r²SCAN+rVV10 single point (20 atoms, 72 k-points): 42 s on 16 vCPUs (AMD EPYC).", "Together these used 20 vCPU-minutes."]}}